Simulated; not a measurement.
{"formula": "MgAuGe", "space_group": "F-43m", "property": "Bader charges", "method": {"name": "r²SCAN, with Bader's analysis of the density", "program": "our DFT code", "known_error": "In our tests on over 100 crystals, our DFT code's and VASP's mean charges of an element differed by 0.01 e in the median, and by about 0.3 e at most, in perchlorates, where our DFT code's match a calculation with all the electrons."}, "notes": ["A Bader charge is not an oxidation state: in a salt it's usually smaller, and in an alloy it also counts how the atoms share the space.", "Our own script averages the atoms' charges, and gives any maximum of the density on a bond between two like atoms of a non-metal or metalloid to those atoms.", "Electrons between the atoms, as in an electride, count as an atom's unless the density has a maximum there.", "The values leave out spin–orbit coupling."], "values": {"mean_charges_e": {"Mg": 1.62, "Au": -1.54, "Ge": -0.08}, "mean_basin_volumes_Å3": {"Mg": 6.2, "Au": 30.3, "Ge": 22.8}}, "structure": {"cell": {"a": 6.192}, "sites": [["Mg", "4a", 0, 0, 0], ["Au", "4c", 0.25, 0.25, 0.25], ["Ge", "4b", 0.5, 0.5, 0.5]], "relaxed_in": "r²SCAN", "starting_structure": "a calculated one from the Alexandria database"}, "ground_state": {"method": "r²SCAN", "program": "our DFT code", "energy_above_hull_meV_per_atom": 50, "magnetic_order": "none"}, "run_times": {"this_property": ["Our DFT code, r²SCAN single point with Bader charges (3 atoms, 15×15×15 k-mesh): 5 s on 4 vCPUs (AMD EPYC)."]}}